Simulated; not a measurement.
{"series": "Responses to fields and strains: Hf0.5Zr0.5O2 with 1 X on cation sites, 1 Ga on cation sites and 1 anion vacancy, in a cell of 32 formula units, stress-free", "what_changes": "the element X", "about": "These values are gathered from the members' own records, and the series may have further members that aren't given here. A pair of members is compared in the methods that have both. The methods disagree on it if two put it in opposite orders, each by more than any stated margin, and it's otherwise too close to tell if one is within that margin. Signs are counted likewise. A percentage is null where the mean size is within the margin. Agreement between methods doesn't show that they're right.", "quantities": [{"quantity": "the polar phase's mean static permittivity", "methods_and_checks": ["DFT, for one domain at 0 K, from structures that the learned potential PET-MAD proposed. Each functional has its own relaxations. Against measurements, the static permittivity of stress-free cells in r²SCAN+rVV10 had errors of −31 to +145% (8 values) in HfO2 and its alloys and −11 to +27% (6 values) in ZrO2 and its alloys."], "members": [{"member": "La", "r²SCAN+rVV10": 23.3, "r²SCAN": 24.0, "PBEsol": 24.6, "LDA": 23.2, "HSE06": 23.2}, {"member": "Al", "r²SCAN+rVV10": 24.8, "r²SCAN": 25.4, "PBEsol": 26.3, "LDA": 25.0, "HSE06": 24.4}, {"member": "Y", "r²SCAN+rVV10": 23.7, "r²SCAN": 24.3, "PBEsol": 24.9, "LDA": 23.7, "HSE06": 23.3}, {"member": "Gd", "r²SCAN+rVV10": 24.0, "r²SCAN": 24.6, "PBEsol": 25.2, "LDA": 24.1, "HSE06": 23.6}], "agreement": {"margin": 0.2, "all methods": {"on_each_member's_sign": {"agree": 4, "disagree": 0}, "on_each_pair's_order": {"agree": 5, "disagree": 0, "too_close_to_tell": 1}}, "r²SCAN against r²SCAN+rVV10": {"on_each_member's_sign": {"agree": 4, "disagree": 0}, "on_each_pair's_order": {"agree": 6, "disagree": 0}, "mean_difference": 0.625, "mean_absolute_difference_as_percent_of_the_mean_size": 2.6, "mean_absolute_difference_in_changes_between_members_as_percent_of_their_mean_size": 6.3}, "PBEsol against r²SCAN+rVV10": {"on_each_member's_sign": {"agree": 4, "disagree": 0}, "on_each_pair's_order": {"agree": 6, "disagree": 0}, "mean_difference": 1.3, "mean_absolute_difference_as_percent_of_the_mean_size": 5.4, "mean_absolute_difference_in_changes_between_members_as_percent_of_their_mean_size": 20.8}, "LDA against r²SCAN+rVV10": {"on_each_member's_sign": {"agree": 4, "disagree": 0}, "on_each_pair's_order": {"agree": 6, "disagree": 0}, "mean_difference": 0.05, "mean_absolute_difference_as_percent_of_the_mean_size": 0.4, "mean_absolute_difference_in_changes_between_members_as_percent_of_their_mean_size": 20.8}, "HSE06 against r²SCAN+rVV10": {"on_each_member's_sign": {"agree": 4, "disagree": 0}, "on_each_pair's_order": {"agree": 5, "disagree": 0, "too_close_to_tell": 1}, "mean_difference": -0.325, "mean_absolute_difference_as_percent_of_the_mean_size": 1.4, "mean_absolute_difference_in_changes_between_members_as_percent_of_their_mean_size": 18.8}}}, {"quantity": "the polar phase's e33, in C/m²", "methods_and_checks": ["DFT, for one domain at 0 K, from structures that the learned potential PET-MAD proposed. Each functional has its own relaxations. Signs are for an axis along the polarisation, as counted from the fluorite structure. This quantity wasn't checked against measurements in HfO2 or ZrO2."], "members": [{"member": "La", "r²SCAN+rVV10": -1.7, "r²SCAN": -1.46, "PBEsol": -1.57, "LDA": -1.87, "HSE06": -1.38}, {"member": "Al", "r²SCAN+rVV10": -1.42, "r²SCAN": -1.2, "PBEsol": -1.44, "LDA": -1.51, "HSE06": -1.18}, {"member": "Y", "r²SCAN+rVV10": -1.26, "r²SCAN": -1.14, "PBEsol": -1.19, "LDA": -1.29, "HSE06": -1.1}, {"member": "Gd", "r²SCAN+rVV10": -1.27, "r²SCAN": -1.14, "PBEsol": -1.19, "LDA": -1.29, "HSE06": -1.09}], "agreement": {"margin": 0.015, "all methods": {"on_each_member's_sign": {"agree": 4, "disagree": 0}, "on_each_pair's_order": {"agree": 5, "disagree": 0, "too_close_to_tell": 1}}, "r²SCAN against r²SCAN+rVV10": {"on_each_member's_sign": {"agree": 4, "disagree": 0}, "on_each_pair's_order": {"agree": 5, "disagree": 0, "too_close_to_tell": 1}, "mean_difference": 0.178, "mean_absolute_difference_as_percent_of_the_mean_size": 12.6, "mean_absolute_difference_in_changes_between_members_as_percent_of_their_mean_size": 30.6}, "PBEsol against r²SCAN+rVV10": {"on_each_member's_sign": {"agree": 4, "disagree": 0}, "on_each_pair's_order": {"agree": 5, "disagree": 0, "too_close_to_tell": 1}, "mean_difference": 0.065, "mean_absolute_difference_as_percent_of_the_mean_size": 5.3, "mean_absolute_difference_in_changes_between_members_as_percent_of_their_mean_size": 31.3}, "LDA against r²SCAN+rVV10": {"on_each_member's_sign": {"agree": 4, "disagree": 0}, "on_each_pair's_order": {"agree": 5, "disagree": 0, "too_close_to_tell": 1}, "mean_difference": -0.0775, "mean_absolute_difference_as_percent_of_the_mean_size": 5.5, "mean_absolute_difference_in_changes_between_members_as_percent_of_their_mean_size": 34.7}, "HSE06 against r²SCAN+rVV10": {"on_each_member's_sign": {"agree": 4, "disagree": 0}, "on_each_pair's_order": {"agree": 5, "disagree": 0, "too_close_to_tell": 1}, "mean_difference": 0.225, "mean_absolute_difference_as_percent_of_the_mean_size": 15.9, "mean_absolute_difference_in_changes_between_members_as_percent_of_their_mean_size": 36.7}}}, {"quantity": "the polar phase's d33 with its plane clamped, in pm/V", "methods_and_checks": ["DFT, for one domain at 0 K, from structures that the learned potential PET-MAD proposed. Each functional has its own relaxations. Signs are for an axis along the polarisation, as counted from the fluorite structure. This quantity wasn't checked against measurements in HfO2 or ZrO2."], "members": [{"member": "La", "r²SCAN+rVV10": -4.87, "r²SCAN": -4.09, "PBEsol": -4.62, "LDA": -5.45, "HSE06": -3.73}, {"member": "Al", "r²SCAN+rVV10": -3.91, "r²SCAN": -3.17, "PBEsol": -4.37, "LDA": -4.25, "HSE06": -3.05}, {"member": "Y", "r²SCAN+rVV10": -3.21, "r²SCAN": -2.91, "PBEsol": -3.15, "LDA": -3.26, "HSE06": -2.74}, {"member": "Gd", "r²SCAN+rVV10": -3.22, "r²SCAN": -2.9, "PBEsol": -3.15, "LDA": -3.26, "HSE06": -2.72}], "agreement": {"margin": 0.05, "all methods": {"on_each_member's_sign": {"agree": 4, "disagree": 0}, "on_each_pair's_order": {"agree": 5, "disagree": 0, "too_close_to_tell": 1}}, "r²SCAN against r²SCAN+rVV10": {"on_each_member's_sign": {"agree": 4, "disagree": 0}, "on_each_pair's_order": {"agree": 5, "disagree": 0, "too_close_to_tell": 1}, "mean_difference": 0.535, "mean_absolute_difference_as_percent_of_the_mean_size": 14.1, "mean_absolute_difference_in_changes_between_members_as_percent_of_their_mean_size": 32.8}, "PBEsol against r²SCAN+rVV10": {"on_each_member's_sign": {"agree": 4, "disagree": 0}, "on_each_pair's_order": {"agree": 5, "disagree": 0, "too_close_to_tell": 1}, "mean_difference": -0.02, "mean_absolute_difference_as_percent_of_the_mean_size": 5.5, "mean_absolute_difference_in_changes_between_members_as_percent_of_their_mean_size": 37.7}, "LDA against r²SCAN+rVV10": {"on_each_member's_sign": {"agree": 4, "disagree": 0}, "on_each_pair's_order": {"agree": 5, "disagree": 0, "too_close_to_tell": 1}, "mean_difference": -0.252, "mean_absolute_difference_as_percent_of_the_mean_size": 6.6, "mean_absolute_difference_in_changes_between_members_as_percent_of_their_mean_size": 33.7}, "HSE06 against r²SCAN+rVV10": {"on_each_member's_sign": {"agree": 4, "disagree": 0}, "on_each_pair's_order": {"agree": 5, "disagree": 0, "too_close_to_tell": 1}, "mean_difference": 0.743, "mean_absolute_difference_as_percent_of_the_mean_size": 19.5, "mean_absolute_difference_in_changes_between_members_as_percent_of_their_mean_size": 41.8}}}, {"quantity": "the tetragonal phase's mean static permittivity", "methods_and_checks": ["DFT, for one domain at 0 K, from structures that the learned potential PET-MAD proposed. Each functional has its own relaxations. Against measurements, the static permittivity of stress-free cells in r²SCAN+rVV10 had errors of −31 to +145% (8 values) in HfO2 and its alloys and −11 to +27% (6 values) in ZrO2 and its alloys."], "members": [{"member": "La", "note": "In r²SCAN, PBEsol and HSE06 the tetragonal cell has distorted with the cell's own period, and only 69 to 76% of the Hf and Zr that could have eight bonds keep them. That can halve its permittivity. In r²SCAN+rVV10 the tetragonal cell would deform if it were wholly free, so its permittivity is only that of a held cell. The other methods weren't tested for that. The tetragonal phase's ions don't respond linearly to fields of ±1 MV/cm in r²SCAN+rVV10, so its linear values may hold only for much smaller ones.", "PBEsol": 47.7, "LDA": 34.9, "HSE06": 41.8}, {"member": "Al", "note": "In r²SCAN+rVV10, r²SCAN, PBEsol and HSE06 the tetragonal cell has distorted with the cell's own period, and only 53 to 61% of the Hf and Zr that could have eight bonds keep them. That can halve its permittivity. The other methods are in a less distorted form. In r²SCAN+rVV10 the tetragonal cell would deform if it were wholly free, so its permittivity is only that of a held cell. The other methods weren't tested for that. The tetragonal phase's ions don't respond linearly to fields of ±1 MV/cm in r²SCAN+rVV10, so its linear values may hold only for much smaller ones. The tetragonal phase's atoms moved further after its cell was relaxed, which leaves a stress of 0.3 GPa in r²SCAN+rVV10.", "PBEsol": 37.7, "LDA": 40.8, "HSE06": 40.8}, {"member": "Y", "note": "In r²SCAN+rVV10, r²SCAN, PBEsol and HSE06 the tetragonal cell has distorted with the cell's own period, and only 69 to 72% of the Hf and Zr that could have eight bonds keep them. That can halve its permittivity. The other methods are in a less distorted form. The tetragonal phase's ions don't respond linearly to fields of ±1 MV/cm in r²SCAN+rVV10, so its linear values may hold only for much smaller ones.", "r²SCAN+rVV10": 41.9, "r²SCAN": 41.8, "PBEsol": 45.1, "LDA": 39.7, "HSE06": 38.6}, {"member": "Gd", "note": "In r²SCAN+rVV10, r²SCAN, PBEsol and HSE06 the tetragonal cell has distorted with the cell's own period, and only 61 to 76% of the Hf and Zr that could have eight bonds keep them. That can halve its permittivity. The other methods are in a less distorted form.", "r²SCAN+rVV10": 47.0, "r²SCAN": 43.5, "PBEsol": 51.2, "LDA": 41.5, "HSE06": 48.3}]}, {"quantity": "the monoclinic phase's mean static permittivity", "methods_and_checks": ["DFT, for one domain at 0 K, from structures that the learned potential PET-MAD proposed. Each functional has its own relaxations. Against measurements, the static permittivity of stress-free cells in r²SCAN+rVV10 had errors of −31 to +145% (8 values) in HfO2 and its alloys and −11 to +27% (6 values) in ZrO2 and its alloys."], "members": [{"member": "La", "r²SCAN+rVV10": 19.1, "r²SCAN": 19.6, "PBEsol": 20.1, "LDA": 19.0, "HSE06": 18.9}, {"member": "Al", "r²SCAN+rVV10": 18.3, "r²SCAN": 18.5, "PBEsol": 19.1, "LDA": 18.3, "HSE06": 17.9}, {"member": "Y", "r²SCAN+rVV10": 18.5, "r²SCAN": 18.8, "PBEsol": 19.4, "LDA": 18.5, "HSE06": 18.1}, {"member": "Gd", "r²SCAN+rVV10": 18.6, "r²SCAN": 19.0, "PBEsol": 19.5, "LDA": 18.6, "HSE06": 18.2}], "agreement": {"margin": 0.2, "all methods": {"on_each_member's_sign": {"agree": 4, "disagree": 0}, "on_each_pair's_order": {"agree": 4, "disagree": 0, "too_close_to_tell": 2}}, "r²SCAN against r²SCAN+rVV10": {"on_each_member's_sign": {"agree": 4, "disagree": 0}, "on_each_pair's_order": {"agree": 4, "disagree": 0, "too_close_to_tell": 2}, "mean_difference": 0.35, "mean_absolute_difference_as_percent_of_the_mean_size": 1.9, "mean_absolute_difference_in_changes_between_members_as_percent_of_their_mean_size": 40.0}, "PBEsol against r²SCAN+rVV10": {"on_each_member's_sign": {"agree": 4, "disagree": 0}, "on_each_pair's_order": {"agree": 4, "disagree": 0, "too_close_to_tell": 2}, "mean_difference": 0.9, "mean_absolute_difference_as_percent_of_the_mean_size": 4.8, "mean_absolute_difference_in_changes_between_members_as_percent_of_their_mean_size": 24.0}, "LDA against r²SCAN+rVV10": {"on_each_member's_sign": {"agree": 4, "disagree": 0}, "on_each_pair's_order": {"agree": 4, "disagree": 0, "too_close_to_tell": 2}, "mean_difference": -0.025, "mean_absolute_difference_as_percent_of_the_mean_size": 0.1, "mean_absolute_difference_in_changes_between_members_as_percent_of_their_mean_size": 12.0}, "HSE06 against r²SCAN+rVV10": {"on_each_member's_sign": {"agree": 4, "disagree": 0}, "on_each_pair's_order": {"agree": 4, "disagree": 0, "too_close_to_tell": 2}, "mean_difference": -0.35, "mean_absolute_difference_as_percent_of_the_mean_size": 1.9, "mean_absolute_difference_in_changes_between_members_as_percent_of_their_mean_size": 24.0}}}]}